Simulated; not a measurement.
{"formula": "ZrCo6As4", "space_group": "P-6m2", "property": "Bader charges", "method": {"name": "r²SCAN, with Bader's analysis of the density", "program": "our DFT code", "known_error": "In our tests on over 100 crystals, our DFT code's and VASP's mean charges of an element differed by 0.01 e in the median, and by about 0.3 e at most, in perchlorates, where our DFT code's match a calculation with all the electrons."}, "notes": ["Sites are numbered by element in the order of the structure's list, and are given only where an element's atoms differ by 0.05 e or more.", "A Bader charge is not an oxidation state: in a salt it's usually smaller, and in an alloy it also counts how the atoms share the space.", "Our own script averages the atoms' charges, and gives any maximum of the density on a bond between two like atoms of a non-metal or metalloid to those atoms.", "Electrons between the atoms, as in an electride, count as an atom's unless the density has a maximum there.", "The remaining notes are on the crystal's structure and ground state.", "r²SCAN puts the magnetic metals Cr, Fe and Co too low in energy beside many of their compounds, so one that has been made can seem unstable, most of all where that element is among its competing phases.", "r²SCAN can give a metal moments that are too large, or that the real one lacks, and can choose the wrong order."], "caution": "The crystal's structure or ground state is in some doubt; see the notes after the results.", "structure": {"cell": {"a": 6.748, "c": 3.624}, "sites": [["Zr", "1a", 0, 0, 0], ["Co", "3j", 0.5335, 0.4665, 0], ["Co", "3k", 0.2005, 0.7995, 0.5], ["As", "1c", "1/3", "2/3", 0], ["As", "3k", 0.8131, 0.1869, 0.5]], "relaxed_in": "r²SCAN", "starting_structure": "a calculated one from the Alexandria database"}, "values": {"mean_charges_e": {"Zr": 1.71, "Co": 0.09, "As": -0.57}, "charges_of_unlike_sites_e": {"Co1": 0.19, "Co2": 0.0, "As1": -0.48, "As2": -0.6}, "mean_basin_volumes_Å3": {"Zr": 13.6, "Co": 11.1, "As": 15.7}}, "ground_state": {"method": "r²SCAN", "program": "our DFT code", "energy_above_hull_meV_per_atom": 61, "magnetic_order": "antiferromagnetic", "kind_of_order_is_decided_in_this_method": false}, "notes_on_the_results": {"notes": ["The remaining notes are on the crystal's structure and ground state.", "The magnetic order is undecided, since the lowest states are too close to rank with confidence.", "In its magnetic order, a distortion shifts atoms by up to 0.01 Å, which is averaged out in the structure that is given."]}, "run_times": {"this_property": ["Our DFT code, r²SCAN single point with Bader charges (22 atoms, 448 k-points, spin-polarised): 3.7 min on 16 vCPUs (AMD EPYC)."]}}